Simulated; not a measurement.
{"subject": "Diffusion of Si along the coincidence interface of Mo(110) with N-terminated TiN(111)", "series": ["Solutes and the host's own atoms diffusing along the coincidence interface of Mo(110) with N-terminated TiN(111), in which the moving element changes", "Diffusion of Si along interfaces of Mo (bcc), in which the liner or cap changes"], "method": "Plane-wave PAW r²SCAN, at a cutoff of 510 eV, with no spin–orbit coupling, zero-point energy, tunnelling or entropy. The periodic cell has 174 sites and one defect, 7.7 Å from its images. Its size is fixed, as are the atoms at its second interface, 12.5 Å away through the Mo and 8.9 Å on the other side. The perfect crystal's cell has 128 sites, and meshes that are about as dense. A learned potential proposed the defect's forms and the hops between them, some of several atoms at once, from 4.5 Å into the Mo, where heights are negative, to 1.0 Å beyond the interface. The guest wasn't tried on the sites of the TiN or inside that, where it may lie lower. An optimiser of ours then relaxed on r²SCAN's forces the forms that might be lowest, and the forms and saddles of the lowest routes, aiming at 0.03 eV/Å, on 4 k-points and with a Gaussian smearing of 0.25 eV. Those runs had no spin. It passed by those of the host's hops that the potential, corrected by the case's DFT results, put about 0.3 eV or more under their route's top. Hops in which atoms pass from site to site in a ring round the cell were left out. Each relaxed hop was traced from end to end, in steps that move no atom by more than about 1 Å, so a short one may have no points but its ends and its top. No frequencies were calculated. Each energy is a single point on 27 k-points, with a search for lower electronic states, extrapolated from a smearing of 0.15 eV. There the program solves a few k-points and interpolates to the rest, and the search's trials take a coarser mesh. The other methods are such single points on r²SCAN's deciding structures, on 27 k-points, scaled to their own volume of Mo: PBEsol (480 eV, lengths × 0.9932) and RPBE (480 eV, lengths × 1.008). Lengths, charges and moments are r²SCAN's. A route is a chain of hops that carries Si on without end, at least partly along the named direction, and its migration barrier is its highest point over that defect's lowest form. A guest and its vacancy or extra atom travel together, within about half the cell's width, so routes on which they part are left out. Each activation energy counts from the lowest state in its own cell, so where the interface binds the mover it can have a higher one than the crystal and still carry more. An activation energy adds the cost of forming that defect from the lowest state of Si in the same cell, with the host's atoms taken from or given to the perfect crystal.", "known_errors": "In random cases without a gap, a second search, twice as hard and on another potential, changed the easiest direction's value by 0.03 eV on average (2% of the mean value), and by over 0.1 eV in 4 of 32, and the other direction's by 0.02 eV on average (1% of the mean value), and by over 0.1 eV in 3 of 32. In tests, mostly of metals' grain boundaries, a new search in a cell of about twice the area changed the easiest direction's value by 0.15 eV on average (8% of the mean value), and by over 0.1 eV in 7 of 12, and the other direction's by 0.13 eV on average (6% of the mean value), and by over 0.1 eV in 3 of 11. One ordered boundary or interface at 0 K isn't a real one, which is more disordered and has many routes.", "lab_check": "This sort missed its lab check, of activation energies along wires' interfaces. Differences between liners or caps were off by 0.39 eV, or 128% of their measured size. Real liners and caps are often amorphous, and ours are crystals.", "clean_interface": {"method": "r²SCAN", "surface_cells_of_wire_and_partner": [14, 13], "angle_between_their_shortest_lattice_vectors_deg": 0.8, "wire_strain_percent": 0, "partner_principal_strains_percent": [0.2, -2.7], "wire_thickness_A": 12.5, "partner_thickness_A": 8.9, "wire_atoms_in_a_full_layer": 14, "wire_atoms_added_at_the_interface": -1, "wires_outer_layers": [{"atoms": 13, "spacing_from_the_partners_first_layer_A": 1.27}], "pairs_across_the_interface": {"Mo-N": {"shortest_A": 2.07, "within_2.7_A": {"pairs_per_nm2": 39.7, "mean_A": 2.13}}, "Mo-Ti": {"shortest_A": 2.92, "within_3.77_A": {"pairs_per_nm2": 39.7, "mean_A": 3.05}}}, "work_of_parting_one_layer_within_the_wire_J_m2": 5.84, "found_by": "learned potentials' searches over translations and the number of the wire's atoms, with the lowest forms relaxed in r²SCAN. The orientation and termination were chosen, and the interface was kept sharp."}, "in_the_perfect_crystal": [{"defect": "Si on a site", "searched": {"PET-MAD": {"starts": 5, "forms": 1}, "r²SCAN": {"forms": 1}}, "forms": [{"form": "A", "Si": {"neighbours_A": {"Mo": [2.73, 2.74, 2.74, 2.74, 2.74, 2.74, 2.74, 2.74, 3.11, 3.11, 3.11, 3.11, 3.11, 3.11]}, "next_atom_beyond_those_A": 4.46, "Voronoi_volume_A3": 15.6, "from_the_nearest_Mo_site_A": 0.0, "Bader_charge_e": -0.56}, "over_the_lowest_form_eV": {"r²SCAN": 0.0}}], "lowest_form_over_the_lowest_state_of_Si_here_eV": {"r²SCAN": 0.0, "PBEsol": 0.0, "RPBE": 0.0}}, {"defect": "Si in place of Mo, with one Mo vacancy", "searched": {"PET-MAD": {"starts": 25, "forms": 6, "paths": 15}, "r²SCAN": {"forms": 2, "paths": 2}}, "forms": [{"form": "A", "Si": {"neighbours_A": {"Mo": [2.7, 2.7, 2.7, 2.76, 2.76, 2.76, 2.83, 3.02, 3.02, 3.02, 3.18, 3.18, 3.18]}, "next_atom_beyond_those_A": 4.35, "Voronoi_volume_A3": 17.2, "from_the_nearest_Mo_site_A": 0.11, "Bader_charge_e": -0.55}, "emptiest_Mo_site_before_it_was_emptied": {"neighbours_A": {"Mo": [2.73, 2.73, 2.73, 2.73, 2.73, 2.73, 2.73, 2.73, 3.15, 3.15, 3.15, 3.15, 3.15, 3.15]}, "next_atom_beyond_those_A": 4.46, "Voronoi_volume_A3": 15.6}, "nearest_atom_to_that_site_now_A": 2.62, "Si_to_that_A": 2.62, "over_the_lowest_form_eV": {"r²SCAN": 0.0}}, {"form": "B", "Si": {"neighbours_A": {"Mo": [2.72, 2.72, 2.72, 2.72, 2.74, 2.74, 2.74, 2.74, 3.1, 3.1, 3.1, 3.1, 3.13]}, "next_atom_beyond_those_A": 4.42, "Voronoi_volume_A3": 15.8, "from_the_nearest_Mo_site_A": 0.01, "Bader_charge_e": -0.62}, "emptiest_Mo_site_before_it_was_emptied": {"neighbours_A": {"Mo": [2.73, 2.73, 2.73, 2.73, 2.73, 2.73, 2.73, 2.73, 3.15, 3.15, 3.15, 3.15, 3.15, 3.15]}, "next_atom_beyond_those_A": 4.46, "Voronoi_volume_A3": 15.6}, "nearest_atom_to_that_site_now_A": 2.71, "Si_to_that_A": 3.14, "over_the_lowest_form_eV": {"r²SCAN": 0.19}}], "lowest_form_over_the_lowest_state_of_Si_here_eV": {"r²SCAN": 2.87, "PBEsol": 2.83, "RPBE": 2.6}, "main_hops": [{"hop": 1, "between_forms": ["A", "A"], "atoms_that_move_A": [["Si", 2.51]], "Si_at_the_top": {"neighbours_A": {"Mo": [2.61, 2.61, 2.61, 2.61, 2.61, 2.61]}, "next_atom_beyond_those_A": 3.41, "Voronoi_volume_A3": 18.9, "Bader_charge_e": -0.37}, "top_over_its_two_ends_eV": {"r²SCAN": [0.58, 0.58]}, "top_over_the_lowest_form_eV": {"r²SCAN": 0.58}}, {"hop": 2, "between_forms": ["A", "B"], "atoms_that_move_A": [["Mo", 2.66]], "Mo_at_the_top": {"neighbours_A": {"Mo": [2.62, 2.62, 2.69, 2.72, 2.72], "Si": [2.66]}, "next_atom_beyond_those_A": 3.2, "Voronoi_volume_A3": 19.2, "Bader_charge_e": 0.17}, "top_over_its_two_ends_eV": {"r²SCAN": [1.37, 1.17]}, "top_over_the_lowest_form_eV": {"r²SCAN": 1.37}}], "lowest_route_in_any_direction": {"hops_in_a_repeat": 5, "repeat_A": 2.74, "highest_hop": 2, "migration_barrier_eV": {"r²SCAN": 1.37, "PBEsol": 1.24, "RPBE": 1.19}}}, {"defect": "Si as an interstitial, or on a site beside an interstitial Mo atom", "not_calculated": "The learned potential put this defect's forms, and any routes that it found, over 1 eV above another's."}], "at_the_interface": [{"defect": "Si on a site", "searched": {"PET-MAD": {"starts": 43, "forms": 27}, "r²SCAN": {"forms": 5}}, "forms": [{"form": "A", "Si": {"height_A": -3.02, "neighbours_A": {"Mo": [2.64, 2.64, 2.68, 2.7, 2.71, 2.73, 2.79, 2.95, 3.03, 3.09, 3.14, 3.17, 3.28]}, "next_atom_beyond_those_A": 3.81, "Voronoi_volume_A3": 15.8, "from_the_nearest_Mo_site_A": 0.08, "Bader_charge_e": -0.56}, "over_the_lowest_form_eV": {"r²SCAN": 0.0}}, {"form": "B", "Si": {"height_A": -3.03, "neighbours_A": {"Mo": [2.62, 2.62, 2.69, 2.69, 2.69, 2.73, 2.8, 3.02, 3.04, 3.07, 3.1, 3.12, 3.3]}, "next_atom_beyond_those_A": 3.87, "Voronoi_volume_A3": 15.7, "from_the_nearest_Mo_site_A": 0.09, "Bader_charge_e": -0.56}, "over_the_lowest_form_eV": {"r²SCAN": 0.05}}, {"form": "C", "Si": {"height_A": -3.0, "neighbours_A": {"Mo": [2.66, 2.66, 2.69, 2.72, 2.72, 2.73, 2.77, 2.87, 3.06, 3.09, 3.16, 3.25, 3.29]}, "next_atom_beyond_those_A": 3.66, "Voronoi_volume_A3": 15.9, "from_the_nearest_Mo_site_A": 0.14, "Bader_charge_e": -0.56}, "over_the_lowest_form_eV": {"r²SCAN": 0.08}}], "lowest_form_over_the_lowest_state_of_Si_here_eV": {"r²SCAN": 0.0, "PBEsol": 0.0, "RPBE": 0.0}}, {"defect": "Si in place of Mo, with one Mo vacancy", "searched": {"PET-MAD": {"starts": 292, "forms": 272, "paths": 434}, "r²SCAN": {"forms": 28, "paths": 22, "further_tops_looked_at": 8}}, "forms": [{"form": "A", "Si": {"height_A": -2.98, "neighbours_A": {"Mo": [2.61, 2.67, 2.7, 2.71, 2.71, 2.73, 2.78, 2.88, 2.99, 3.14, 3.18, 3.22, 3.34]}, "next_atom_beyond_those_A": 3.75, "Voronoi_volume_A3": 15.9, "from_the_nearest_Mo_site_A": 0.08, "Bader_charge_e": -0.61}, "emptiest_Mo_site_before_it_was_emptied": {"height_A": -0.62, "neighbours_A": {"N": [2.08, 2.08, 2.2]}, "next_atom_beyond_those_A": 2.63, "Voronoi_volume_A3": 13.6}, "nearest_atom_to_that_site_now_A": 2.09, "Si_to_that_A": 3.66, "over_the_lowest_form_eV": {"r²SCAN": 0.0}}, {"form": "B", "Si": {"height_A": -2.97, "neighbours_A": {"Mo": [2.64, 2.69, 2.72, 2.72, 2.72, 2.72, 2.77, 2.83, 3.01, 3.13, 3.18, 3.19]}, "next_atom_beyond_those_A": 3.46, "Voronoi_volume_A3": 16.0, "from_the_nearest_Mo_site_A": 0.07, "Bader_charge_e": -0.61}, "emptiest_Mo_site_before_it_was_emptied": {"height_A": -0.63, "neighbours_A": {"N": [2.08, 2.1, 2.19]}, "next_atom_beyond_those_A": 2.65, "Voronoi_volume_A3": 13.5}, "nearest_atom_to_that_site_now_A": 2.07, "Si_to_that_A": 3.47, "over_the_lowest_form_eV": {"r²SCAN": 0.03}}, {"form": "C", "Si": {"height_A": -2.97, "neighbours_A": {"Mo": [2.65, 2.67, 2.7, 2.71, 2.72, 2.75, 2.78, 2.91, 3.05, 3.08, 3.12, 3.26]}, "next_atom_beyond_those_A": 3.72, "Voronoi_volume_A3": 16.4, "from_the_nearest_Mo_site_A": 0.08, "Bader_charge_e": -0.64}, "emptiest_Mo_site_before_it_was_emptied": {"height_A": -0.63, "neighbours_A": {"N": [2.07, 2.11, 2.19]}, "next_atom_beyond_those_A": 2.63, "Voronoi_volume_A3": 13.5}, "nearest_atom_to_that_site_now_A": 2.05, "Si_to_that_A": 3.17, "over_the_lowest_form_eV": {"r²SCAN": 0.05}}, {"form": "D", "Si": {"height_A": -2.99, "neighbours_A": {"Mo": [2.68, 2.68, 2.7, 2.71, 2.72, 2.76, 2.8, 2.98, 3.11, 3.15, 3.25]}, "next_atom_beyond_those_A": 3.37, "Voronoi_volume_A3": 17.3, "from_the_nearest_Mo_site_A": 0.11, "Bader_charge_e": -0.56}, "emptiest_Mo_site_before_it_was_emptied": {"height_A": -2.96, "neighbours_A": {"Mo": [2.63, 2.68, 2.71, 2.73, 2.74, 2.76, 2.76, 2.9, 3.13, 3.14, 3.16, 3.2, 3.21]}, "next_atom_beyond_those_A": 3.81, "Voronoi_volume_A3": 16.0}, "nearest_atom_to_that_site_now_A": 2.53, "Si_to_that_A": 2.66, "over_the_lowest_form_eV": {"r²SCAN": 1.31}}, {"form": "E", "Si": {"height_A": -3.01, "neighbours_A": {"Mo": [2.58, 2.61, 2.71, 2.72, 2.75, 2.79, 2.91, 3.03, 3.08, 3.1, 3.11, 3.24]}, "next_atom_beyond_those_A": 3.81, "Voronoi_volume_A3": 17.2, "from_the_nearest_Mo_site_A": 0.06, "Bader_charge_e": -0.55}, "emptiest_Mo_site_before_it_was_emptied": {"height_A": -2.95, "neighbours_A": {"Mo": [2.68, 2.68, 2.69, 2.73, 2.74, 2.76, 2.76, 2.92, 3.14, 3.16, 3.2, 3.24]}, "next_atom_beyond_those_A": 3.4, "Voronoi_volume_A3": 16.3}, "nearest_atom_to_that_site_now_A": 2.53, "Si_to_that_A": 2.75, "over_the_lowest_form_eV": {"r²SCAN": 1.37}}, {"form": "F", "Si": {"height_A": -3.02, "neighbours_A": {"Mo": [2.57, 2.6, 2.69, 2.72, 2.73, 2.74, 3.0, 3.05, 3.06, 3.09, 3.11, 3.27]}, "next_atom_beyond_those_A": 3.9, "Voronoi_volume_A3": 17.0, "from_the_nearest_Mo_site_A": 0.07, "Bader_charge_e": -0.55}, "emptiest_Mo_site_before_it_was_emptied": {"height_A": -2.95, "neighbours_A": {"Mo": [2.69, 2.71, 2.71, 2.72, 2.75, 2.76, 2.79, 2.85, 3.14, 3.16, 3.17, 3.24, 3.24]}, "next_atom_beyond_those_A": 3.6, "Voronoi_volume_A3": 16.3}, "nearest_atom_to_that_site_now_A": 2.62, "Si_to_that_A": 2.8, "over_the_lowest_form_eV": {"r²SCAN": 1.47}}, {"form": "G", "Si": {"height_A": -3.01, "neighbours_A": {"Mo": [2.59, 2.64, 2.68, 2.7, 2.72, 2.72, 2.78, 2.93, 3.03, 3.06, 3.06, 3.1]}, "next_atom_beyond_those_A": 3.89, "Voronoi_volume_A3": 15.7, "from_the_nearest_Mo_site_A": 0.17, "Bader_charge_e": -0.64}, "emptiest_Mo_site_before_it_was_emptied": {"height_A": -2.95, "neighbours_A": {"Mo": [2.68, 2.68, 2.69, 2.73, 2.74, 2.76, 2.76, 2.92, 3.14, 3.16, 3.2, 3.24]}, "next_atom_beyond_those_A": 3.4, "Voronoi_volume_A3": 16.3}, "nearest_atom_to_that_site_now_A": 2.53, "Si_to_that_A": 3.41, "over_the_lowest_form_eV": {"r²SCAN": 1.52}}], "lowest_form_over_the_lowest_state_of_Si_here_eV": {"r²SCAN": 1.22, "PBEsol": 1.58, "RPBE": 1.09}, "main_hops": [{"hop": 1, "between_forms": ["D", "E"], "atoms_that_move_A": [["Si", 2.65]], "Si_at_the_top": {"height_A": -2.94, "neighbours_A": {"Mo": [2.47, 2.55, 2.59, 2.69, 2.69]}, "next_atom_beyond_those_A": 3.06, "Voronoi_volume_A3": 19.3, "Bader_charge_e": -0.34}, "top_over_its_two_ends_eV": {"r²SCAN": [0.71, 0.66]}, "top_over_the_lowest_form_eV": {"r²SCAN": 2.03}}, {"hop": 2, "between_forms": ["one that isn't listed", "one that isn't listed"], "atoms_that_move_A": [["Mo", 2.52]], "Mo_at_the_top": {"height_A": -2.92, "neighbours_A": {"Mo": [2.53, 2.6, 2.66, 2.78, 2.95, 3.01, 3.14], "Si": [2.65]}, "next_atom_beyond_those_A": 3.26, "Voronoi_volume_A3": 19.0, "Bader_charge_e": 0.15}, "top_over_the_lowest_form_eV": {"r²SCAN": 2.41}}, {"hop": 3, "between_forms": ["one that isn't listed", "E"], "atoms_that_move_A": [["Mo", 2.75]], "Mo_at_the_top": {"height_A": -1.47, "neighbours_A": {"N": [2.31, 2.56], "Mo": [2.54, 2.79, 2.81], "Si": [2.56]}, "next_atom_beyond_those_A": 3.04, "Voronoi_volume_A3": 18.2, "Bader_charge_e": 0.52}, "top_over_the_lowest_form_eV": {"r²SCAN": 2.46}}, {"hop": 4, "between_forms": ["one that isn't listed", "one that isn't listed"], "atoms_that_move_A": [["Mo", 2.59]], "Mo_at_the_top": {"height_A": -2.91, "neighbours_A": {"Mo": [2.49, 2.57, 2.6, 2.82, 3.0, 3.13, 3.13], "Si": [2.69]}, "next_atom_beyond_those_A": 3.25, "Voronoi_volume_A3": 18.8, "Bader_charge_e": 0.15}, "top_over_the_lowest_form_eV": {"r²SCAN": 2.49}}, {"hop": 5, "between_forms": ["G", "F"], "atoms_that_move_A": [["Mo", 2.46]], "Mo_at_the_top": {"height_A": -2.89, "neighbours_A": {"Mo": [2.65, 2.66, 2.7, 2.73, 2.74], "Si": [2.76]}, "next_atom_beyond_those_A": 3.23, "Voronoi_volume_A3": 19.7, "Bader_charge_e": 0.17}, "top_over_its_two_ends_eV": {"r²SCAN": [0.99, 1.04]}, "top_over_the_lowest_form_eV": {"r²SCAN": 2.51}}], "lowest_route_along_[-111]": {"hops_in_a_repeat": 22, "repeat_A": {"[-111]": 7.28, "[1-12]": 2.57}, "highest_hop": 5, "migration_barrier_eV": {"r²SCAN": 2.51, "RPBE": 2.31}}, "lowest_route_along_[1-12]": {"hops_in_a_repeat": 22, "repeat_A": {"[-111]": 7.28, "[1-12]": 2.57}, "highest_hop": 5, "migration_barrier_eV": {"r²SCAN": 2.51, "RPBE": 2.31}}}, {"defect": "Si as an interstitial, or on a site beside an interstitial Mo atom", "searched": {"PET-MAD": {"starts": 348, "forms": 108, "paths": 596}, "r²SCAN": {"forms": 12, "paths": 12, "further_tops_looked_at": 18}}, "forms": [{"form": "A", "Si": {"height_A": -2.29, "neighbours_A": {"Mo": [2.25, 2.29, 2.39, 2.4, 2.43, 2.43]}, "next_atom_beyond_those_A": 2.81, "Voronoi_volume_A3": 12.2, "from_the_nearest_Mo_site_A": 1.6, "Bader_charge_e": -0.41}, "over_the_lowest_form_eV": {"r²SCAN": 0.0}}, {"form": "B", "Si": {"height_A": -2.25, "neighbours_A": {"Mo": [2.26, 2.28, 2.39, 2.4, 2.4, 2.44]}, "next_atom_beyond_those_A": 2.84, "Voronoi_volume_A3": 12.2, "from_the_nearest_Mo_site_A": 1.75, "Bader_charge_e": -0.41}, "over_the_lowest_form_eV": {"r²SCAN": 0.02}}], "lowest_form_over_the_lowest_state_of_Si_here_eV": {"r²SCAN": 2.88, "PBEsol": 2.9, "RPBE": 2.65}, "main_hops": [{"hop": 1, "between_forms": ["B", "A"], "atoms_that_move_A": [["Si", 2.84]], "Si_at_the_top": {"height_A": -3.19, "neighbours_A": {"Mo": [2.23, 2.23, 2.46, 2.48, 2.5, 2.66, 2.74]}, "next_atom_beyond_those_A": 3.34, "Voronoi_volume_A3": 13.6, "Bader_charge_e": -0.14}, "top_over_its_two_ends_eV": {"r²SCAN": [2.18, 2.2]}, "top_over_the_lowest_form_eV": {"r²SCAN": 2.2}}], "lowest_route_along_[-111]": {"hops_in_a_repeat": 9, "repeat_A": {"[-111]": 7.28, "[1-12]": 2.57}, "highest_hop": 1, "migration_barrier_eV": {"r²SCAN": 2.2, "PBEsol": 2.16, "RPBE": 2.06}}, "lowest_route_along_[1-12]": {"hops_in_a_repeat": 9, "repeat_A": {"[-111]": 7.28, "[1-12]": 2.57}, "highest_hop": 1, "migration_barrier_eV": {"r²SCAN": 2.2, "PBEsol": 2.16, "RPBE": 2.06}}}], "result": {"in the perfect crystal": {"carried_in_r²SCAN_by": "Si in place of Mo, with one Mo vacancy", "activation_energy_eV": {"r²SCAN": 4.24, "PBEsol": 4.08, "RPBE": 3.79}}, "along [-111]": {"carried_in_r²SCAN_by": "Si in place of Mo, with one Mo vacancy", "activation_energy_eV": {"r²SCAN": 3.73, "PBEsol": 3.69, "RPBE": 3.4}}, "along [1-12]": {"carried_in_r²SCAN_by": "Si in place of Mo, with one Mo vacancy", "activation_energy_eV": {"r²SCAN": 3.73, "PBEsol": 3.69, "RPBE": 3.4}}, "segregation_energy_eV_negative_if_bound": {"r²SCAN": -0.25, "PBEsol": -0.22, "RPBE": -0.25}, "easiest_top_over_the_lowest_state_in_the_perfect_crystal_eV": {"r²SCAN": 3.48, "PBEsol": 3.47, "RPBE": 3.16}, "easiest_direction_less_the_perfect_crystal_eV": {"r²SCAN": -0.51}, "with_the_segregation_energy_counted": {"about": "That difference plus the segregation energy is the change in the activation energy of the flux of Si, while it's dilute and in equilibrium with the perfect crystal. A strongly bound one soon fills its sites, and then gains less.", "easiest_direction_less_the_perfect_crystal_eV": {"r²SCAN": -0.76, "RPBE": -0.64}}, "log10_rates": {"about": "The common logarithm of (kT/h) exp(−E/kT), per second, with that activation energy as E. The prefactor is assumed, and entropies and correlation are left out, so it may be off by a few powers of ten.", "at_100_C": {"easiest direction": {"r²SCAN": -37.5, "PBEsol": -36.9, "RPBE": -33.0, "spread": 4.5}, "perfect crystal": {"r²SCAN": -44.4, "PBEsol": -42.2, "RPBE": -38.3, "spread": 6.1}}, "at_400_C": {"easiest direction": {"r²SCAN": -14.8, "PBEsol": -14.5, "RPBE": -12.3, "spread": 2.5}, "perfect crystal": {"r²SCAN": -18.6, "PBEsol": -17.4, "RPBE": -15.2, "spread": 3.4}}}}, "structures": {"of": "Si in place of Mo, with one Mo vacancy, at the interface, relaxed in r²SCAN", "cell_A": [[7.2762, 2.5725, 0.0], [-1.819, 12.8626, 0.0], [-0.2757, -3.5504, 21.373]], "interface_at_z_A": 10.69, "symbols": "Ti Ti Ti Ti Ti Ti Ti Ti Ti Ti Ti Ti Ti N N N N N N N N N N N N N Mo Mo Mo Mo Mo Mo Mo Mo Mo Mo Mo Mo Mo Mo N N N N N N N N N N N N N Ti Ti Ti Ti Ti Ti Ti Ti Ti Ti Ti Ti Ti N N N N N N N N N N N N N Ti Ti Ti Ti Ti Ti Ti Ti Ti Ti Ti Ti Ti N N N N N N N N N N N N N Mo Mo Mo Mo Mo Mo Mo Mo Mo Mo Mo Mo Mo Mo Mo Mo Mo Mo Mo Mo Mo Mo Mo Mo Mo Mo Mo Mo Mo Mo Mo Mo Mo Mo Mo Mo Mo Mo Mo Mo Mo Mo Mo Mo Mo Mo Mo Mo Mo Mo Mo Mo Mo Mo Mo Mo Mo Mo Mo Mo Mo Mo Mo Mo Mo Mo Mo Si", "lowest_form_A": [[2.83, 3.33, 17.45], [4.36, 0.82, 17.39], [-0.11, 3.31, 17.48], [1.45, 0.79, 17.41], [2.94, -1.74, 17.41], [2.66, 8.5, 17.61], [5.78, 3.34, 17.44], [0.02, -1.74, 17.38], [-0.28, 8.52, 17.5], [1.27, 5.95, 17.57], [4.05, 11.1, 17.44], [5.62, 8.5, 17.55], [4.22, 5.9, 17.51], [1.36, 2.38, 18.62], [2.94, -0.0, 18.64], [5.66, 4.89, 18.73], [-0.02, -0.08, 18.58], [1.49, -2.5, 18.74], [1.12, 7.73, 18.94], [4.29, 2.44, 18.58], [5.9, 0.07, 18.74], [5.4, 10.4, 18.83], [-0.1, 4.89, 18.77], [2.53, 10.4, 18.79], [4.31, 7.5, 18.8], [2.76, 4.92, 18.72], [0.17, -1.53, 20.12], [2.06, 1.15, 20.24], [1.33, 3.85, 20.05], [0.17, 6.25, 20.3], [-0.51, 8.81, 20.2], [4.74, 1.13, 20.18], [4.04, 3.88, 20.07], [2.88, 6.5, 20.07], [2.16, 9.01, 20.38], [2.93, -1.48, 20.13], [-0.61, 1.15, 20.23], [5.77, 6.43, 20.09], [4.79, 8.9, 20.29], [3.94, 11.4, 20.16], [4.11, 12.8, 11.28], [5.6, 10.18, 11.34], [3.01, -0.03, 11.25], [2.7, 10.18, 11.32], [4.14, 7.63, 11.36], [5.68, 5.12, 11.34], [-0.19, 10.19, 11.32], [1.23, 7.6, 11.34], [2.72, 5.05, 11.3], [4.33, 2.5, 11.3], [-0.22, 5.07, 11.35], [1.38, 2.53, 11.28], [0.04, -0.06, 11.32], [5.85, 1.71, 12.44], [-1.72, 9.34, 12.56], [2.86, 1.66, 12.5], [2.62, 11.94, 12.53], [4.15, 9.35, 12.6], [5.64, 6.79, 12.58], [1.52, -0.95, 12.52], [1.22, 9.34, 12.59], [2.73, 6.77, 12.61], [4.29, 4.2, 12.46], [-0.2, 6.77, 12.61], [1.32, 4.22, 12.58], [-0.11, 1.64, 12.44], [4.38, 0.79, 13.7], [4.1, 11.07, 13.77], [1.43, 0.78, 13.72], [1.19, 11.06, 13.76], [2.69, 8.48, 13.81], [4.21, 5.92, 13.78], [0.05, -1.8, 13.72], [-0.24, 8.49, 13.79], [1.27, 5.92, 13.8], [2.83, 3.35, 13.73], [5.62, 8.5, 13.82], [-0.12, 3.35, 13.76], [5.77, 3.36, 13.71], [4.32, 2.49, 14.97], [5.87, -0.08, 14.99], [1.37, 2.47, 14.98], [2.94, -0.09, 14.98], [2.65, 10.2, 15.04], [4.16, 7.64, 15.1], [0.0, -0.08, 14.97], [-0.28, 10.2, 15.01], [1.24, 7.62, 15.09], [2.76, 5.04, 15.02], [5.59, 10.2, 15.07], [-0.17, 5.06, 15.07], [5.71, 5.05, 14.99], [2.88, 1.64, 16.17], [4.42, -0.92, 16.21], [-0.07, 1.63, 16.2], [1.48, -0.92, 16.18], [1.2, 9.35, 16.3], [2.72, 6.77, 16.34], [5.82, 1.65, 16.17], [-1.74, 9.36, 16.25], [-0.21, 6.77, 16.34], [1.32, 4.2, 16.27], [4.12, 9.35, 16.34], [5.66, 6.77, 16.3], [4.27, 4.2, 16.23], [6.91, 3.45, 1.06], [1.47, 3.45, 1.02], [0.54, 6.06, 1.01], [-0.37, 8.6, 1.11], [-1.28, 11.19, 1.12], [4.19, 3.45, 1.05], [3.26, 6.06, 0.98], [2.38, 8.62, 1.02], [1.45, 11.18, 1.14], [2.35, 0.9, 1.09], [6.01, 6.04, 0.98], [5.09, 8.64, 1.03], [4.18, 11.16, 1.12], [3.28, 13.78, 1.16], [2.35, 12.47, 3.34], [5.98, 2.19, 3.33], [5.08, 4.76, 3.29], [4.21, 7.32, 3.28], [3.28, 9.89, 3.32], [-0.38, 12.48, 3.33], [0.52, 2.19, 3.3], [-0.34, 4.75, 3.28], [6.02, 9.89, 3.3], [5.07, 12.48, 3.37], [3.25, 2.19, 3.31], [2.37, 4.76, 3.27], [1.48, 7.32, 3.29], [0.54, 9.89, 3.33], [1.45, 11.17, 5.53], [3.24, 13.8, 5.6], [4.19, 3.49, 5.52], [3.31, 6.04, 5.52], [2.38, 8.6, 5.52], [-1.29, 11.18, 5.55], [6.91, 3.48, 5.55], [6.03, 6.03, 5.53], [5.11, 8.62, 5.52], [4.19, 11.17, 5.53], [2.35, 0.9, 5.54], [1.49, 3.47, 5.53], [0.56, 6.04, 5.51], [-0.36, 8.61, 5.54], [0.53, 9.86, 7.78], [2.33, 12.41, 7.74], [2.45, 4.77, 7.73], [1.52, 7.33, 7.75], [5.05, 12.45, 7.78], [6.0, 2.21, 7.81], [5.15, 4.75, 7.81], [4.26, 7.35, 7.74], [3.28, 9.88, 7.77], [1.4, -0.42, 7.75], [0.6, 2.22, 7.79], [-0.29, 4.79, 7.73], [-1.23, 7.32, 7.76], [-0.21, 8.46, 10.04], [1.32, 11.08, 10.03], [1.46, 0.7, 10.1], [2.88, 3.29, 10.01], [1.2, 5.86, 10.05], [4.17, 11.03, 10.02], [4.16, 5.89, 10.07], [2.68, 8.44, 10.05], [-1.62, 11.06, 10.07], [4.59, 0.84, 9.95], [-0.14, 3.31, 10.09], [5.57, 8.46, 10.05], [3.3, 2.12, 7.71]], "top_of_the_easiest_route_A": [[2.83, 3.33, 17.45], [4.36, 0.82, 17.39], [-0.11, 3.31, 17.48], [1.45, 0.79, 17.41], [2.94, -1.74, 17.41], [2.66, 8.5, 17.61], [5.78, 3.34, 17.44], [0.02, -1.74, 17.38], [-0.28, 8.52, 17.5], [1.27, 5.95, 17.57], [4.05, 11.1, 17.44], [5.62, 8.5, 17.55], [4.22, 5.9, 17.51], [1.36, 2.38, 18.62], [2.94, -0.0, 18.64], [5.66, 4.89, 18.73], [-0.02, -0.08, 18.58], [1.49, -2.5, 18.74], [1.12, 7.73, 18.94], [4.29, 2.44, 18.58], [5.9, 0.07, 18.74], [5.4, 10.4, 18.83], [-0.1, 4.89, 18.77], [2.53, 10.4, 18.79], [4.31, 7.5, 18.8], [2.76, 4.92, 18.72], [0.17, -1.53, 20.12], [2.06, 1.15, 20.24], [1.33, 3.85, 20.05], [0.17, 6.25, 20.3], [-0.51, 8.81, 20.2], [4.74, 1.13, 20.18], [4.04, 3.88, 20.07], [2.88, 6.5, 20.07], [2.16, 9.01, 20.38], [2.93, -1.48, 20.13], [-0.61, 1.15, 20.23], [5.77, 6.43, 20.09], [4.79, 8.9, 20.29], [3.94, 11.4, 20.16], [4.17, 12.79, 11.29], [5.61, 10.18, 11.33], [3.05, -0.04, 11.27], [2.71, 10.17, 11.31], [4.18, 7.58, 11.31], [5.75, 5.06, 11.28], [-0.22, 10.22, 11.28], [1.25, 7.62, 11.34], [2.8, 5.1, 11.32], [4.43, 2.52, 11.29], [-0.18, 5.08, 11.33], [1.42, 2.53, 11.32], [0.11, -0.04, 11.27], [5.87, 1.64, 12.53], [-1.68, 9.33, 12.56], [2.92, 1.68, 12.53], [2.66, 11.92, 12.52], [4.16, 9.33, 12.59], [5.69, 6.77, 12.58], [1.54, -0.93, 12.53], [1.24, 9.34, 12.57], [2.76, 6.78, 12.59], [4.31, 4.24, 12.56], [-0.18, 6.77, 12.6], [1.35, 4.23, 12.57], [-0.02, 1.66, 12.53], [4.41, 0.78, 13.72], [4.12, 11.05, 13.76], [1.48, 0.78, 13.72], [1.2, 11.06, 13.74], [2.7, 8.48, 13.8], [4.23, 5.94, 13.79], [0.08, -1.8, 13.73], [-0.22, 8.48, 13.79], [1.29, 5.93, 13.8], [2.86, 3.36, 13.75], [5.63, 8.48, 13.8], [-0.09, 3.36, 13.77], [5.81, 3.36, 13.73], [4.35, 2.5, 14.98], [5.89, -0.09, 14.99], [1.4, 2.48, 14.98], [2.96, -0.09, 14.98], [2.66, 10.19, 15.04], [4.18, 7.63, 15.09], [0.02, -0.08, 14.97], [-0.28, 10.2, 15.01], [1.25, 7.63, 15.09], [2.78, 5.05, 15.02], [5.6, 10.2, 15.06], [-0.16, 5.05, 15.06], [5.73, 5.05, 15.0], [2.89, 1.64, 16.18], [4.43, -0.93, 16.21], [-0.06, 1.63, 16.2], [1.49, -0.92, 16.18], [1.21, 9.35, 16.3], [2.73, 6.77, 16.33], [5.83, 1.64, 16.17], [-1.73, 9.36, 16.25], [-0.2, 6.77, 16.33], [1.33, 4.21, 16.28], [4.13, 9.34, 16.33], [5.67, 6.77, 16.3], [4.28, 4.2, 16.23], [6.89, 3.45, 1.06], [1.46, 3.44, 1.02], [0.52, 6.06, 1.02], [-0.4, 8.6, 1.11], [-1.31, 11.19, 1.13], [4.16, 3.45, 1.05], [3.24, 6.06, 0.97], [2.35, 8.62, 1.03], [1.42, 11.17, 1.13], [2.32, 0.89, 1.09], [5.98, 6.04, 0.97], [5.06, 8.64, 1.02], [4.16, 11.17, 1.13], [3.24, 13.78, 1.16], [2.28, 12.47, 3.35], [5.92, 2.18, 3.31], [5.03, 4.75, 3.26], [4.16, 7.32, 3.26], [3.24, 9.89, 3.32], [-0.43, 12.47, 3.32], [0.47, 2.19, 3.28], [-0.39, 4.75, 3.26], [5.97, 9.88, 3.31], [5.04, 12.46, 3.35], [3.19, 2.2, 3.33], [2.33, 4.74, 3.28], [1.44, 7.31, 3.3], [0.49, 9.89, 3.35], [1.36, 11.17, 5.54], [3.15, 13.73, 5.53], [4.12, 3.47, 5.57], [3.26, 6.01, 5.51], [2.33, 8.6, 5.53], [-1.39, 11.17, 5.54], [6.78, 3.44, 5.48], [5.96, 6.06, 5.48], [5.06, 8.6, 5.51], [4.11, 11.16, 5.54], [2.21, 0.9, 5.56], [1.36, 3.45, 5.55], [0.52, 6.04, 5.51], [-0.42, 8.6, 5.53], [0.46, 9.89, 7.77], [2.18, 12.46, 7.76], [3.05, 2.17, 7.73], [2.42, 4.79, 7.75], [1.49, 7.34, 7.74], [4.98, 12.42, 7.76], [6.47, 4.7, 7.79], [4.25, 7.26, 7.72], [3.24, 9.87, 7.76], [1.22, -0.39, 7.73], [-0.29, 4.82, 7.73], [-1.28, 7.32, 7.75], [-0.21, 8.46, 10.03], [1.3, 11.05, 10.02], [1.66, 0.84, 10.0], [2.92, 3.32, 10.12], [1.29, 5.88, 10.06], [4.18, 11.04, 10.03], [4.57, 0.78, 9.99], [4.27, 5.87, 9.97], [2.7, 8.44, 10.02], [-1.62, 11.09, 9.99], [5.93, 3.31, 9.99], [-0.06, 3.35, 10.07], [5.62, 8.44, 10.04], [5.78, 2.03, 7.69]]}, "run_times": ["search for forms and paths on the learned potential PET-MAD, 27 runs (127 to 175 atoms): 2 to 3,195 s each on 8 vCPUs (AMD EPYC, Intel Xeon).", "search for forms and paths on the learned potential PET-MAD, 2 runs (173 to 175 atoms): 4,002 to 8,452 s each on 16 vCPUs (AMD EPYC).", "force constants on the learned potential PET-MAD, from which DFT's optimiser starts, 20 runs (173 to 175 atoms): 51 to 490 s each on 8 vCPUs (AMD EPYC, Intel Xeon).", "r²SCAN relaxations of forms, paths and saddles in the DFT code, 28 runs (173 to 175 atoms): 11 to 464 s each on one H100.", "r²SCAN single point, with a search for lower electronic states, in the DFT code, 23 runs (127 to 175 atoms): 34 to 74 s each on one H100.", "PBEsol stresses of the perfect crystal, for its lattice, in the DFT code (1 atoms): 5 s on 16 vCPUs (AMD EPYC).", "PBEsol single point, with a search for lower electronic states, in the DFT code, 12 runs (127 to 175 atoms): 29 to 48 s each on one H100.", "RPBE stresses of the perfect crystal, for its lattice, in the DFT code (1 atoms): 4 s on 16 vCPUs (AMD EPYC).", "RPBE single point, with a search for lower electronic states, in the DFT code, 12 runs (127 to 175 atoms): 19 to 34 s each on one H100.", "r²SCAN single point, with a search for lower electronic states, in the DFT code (174 atoms): 44 s on one H200.", "PBEsol single point, with a search for lower electronic states, in the DFT code (174 atoms): 28 s on one H200.", "RPBE single point, with a search for lower electronic states, in the DFT code (174 atoms): 24 s on one H200.", "r²SCAN relaxations of forms, paths and saddles in the DFT code, 5 runs (127 to 128 atoms): 593 to 1,480 s each on 8 vCPUs (AMD EPYC, Intel Xeon).", "r²SCAN single point, with a search for lower electronic states, in the DFT code (128 atoms): 387 s on 16 vCPUs (AMD EPYC).", "PBEsol single point, with a search for lower electronic states, in the DFT code (128 atoms): 217 s on 16 vCPUs (AMD EPYC).", "RPBE single point, with a search for lower electronic states, in the DFT code (128 atoms): 160 s on 16 vCPUs (AMD EPYC)."]}